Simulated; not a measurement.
{"formula": "RbSrAs", "space_group": "P4/nmm", "property": "relaxed structure and formation energy", "method": {"name": "r²SCAN+rVV10", "program": "dft"}, "notes": ["A learned potential took the relaxation's first steps, and DFT finished it. No distortion of lower symmetry was looked for, except any that an order of spins or orbitals brings, so the crystal may be unstable against one.", "The hull is built from a list of measured and predicted phases of these elements, in the same method. Most of those were relaxed by a learned potential and then loosely by DFT, which in a few left the potential's cell as it was.", "The formation energy is relative to bcc Rb, fcc Sr (ferromagnetic in r²SCAN+rVV10, unlike the real metal; the moments lower that metal by about 8 meV per Sr atom) and grey As.", "The gap in r²SCAN+rVV10 is typically 20 to 30% too narrow, by our tests."], "structure": {"origin_choice": 2, "cell": {"a": 5.409, "c": 7.957}, "sites": [["Rb", "2c", 0.25, 0.25, 0.3802], ["Sr", "2a", 0.75, 0.25, 0], ["As", "2c", 0.25, 0.25, 0.8077]], "relaxed_in": "r²SCAN+rVV10", "before_relaxation": {"source": "a calculated one, made by putting other elements into a structure from the Materials Project or the Crystallography Open Database and relaxing it with the learned potential PET-OMat", "space_group": "P4/nmm", "origin_choice": 2, "cell": {"a": 5.483, "c": 8.108}, "sites": [["Rb", "2c", 0.25, 0.25, 0.3825], ["Sr", "2a", 0.75, 0.25, 0], ["As", "2c", 0.25, 0.25, 0.8097]]}}, "values": {"formation_energy_eV_per_atom": -0.973, "energy_above_hull_meV_per_atom": 26, "cohesive_energy_eV_per_atom": 2.92, "band_gap_eV": 1.31, "gap_is_direct": false, "least_direct_gap_eV": 1.42, "density_g_per_cm3": 3.54, "volume_Å3_per_atom": 38.8, "magnetic_order": "none", "dimensions_of_bonding": 3, "is_polar": false, "nearest_neighbours_Å": {"Sr–As": 3.11, "Rb–As": 3.4}, "neighbours": {"Rb": "5 As (1 at 3.40 and 4 at 4.11 Å) and 4 Sr at 4.06 Å [1 more As at 4.56 Å]", "Sr": "4 As at 3.11 Å [SrAs₄ tetrahedron, angles 104 to 121°]", "As": "4 Sr at 3.11 Å and 5 Rb (1 at 3.40 and 4 at 4.11 Å) [distorted AsSr₄Rb square pyramid]"}, "shortest_distances_of_other_pairs_Å": {"Sr–Sr": 3.82}, "lowest_mixture_of_other_formulas": [{"formula": "Sr3As2", "space_group": "Pnma", "share_of_atoms": 0.556, "formation_energy_eV_per_atom": -1.357, "structure_is_by_analogy": true}, {"formula": "Rb3As", "space_group": "P6_3cm", "share_of_atoms": 0.444, "formation_energy_eV_per_atom": -0.42, "structure_is_by_analogy": true}], "energy_above_that_mixture_meV_per_atom": -32}, "notes_on_the_results": {"notes": ["Through its 4 As, Sr shares edges with 4 Sr, and corners with 4 Sr (Sr–As–Sr 121°). That count leaves out Rb.", "The strongest bonds, judged by their lengths, form layers, but the longer bonds between those, of which the shortest is Rb–As at 4.11 Å, add up to enough for the network to count as three-dimensional. They wouldn't if all were about 0.1 Å longer, so calling it three-dimensional says little about how firmly the layers hold.", "The crystal lies 26 meV per atom above another structure of this formula, one from OQMD in space group Pnma. That structure has a formation energy of −0.999 eV per atom and 35.3 Å³ per atom, and is listed with 12 atoms in its primitive cell. On its own mesh of k-points, that structure's gap is 1.6 eV in r²SCAN+rVV10.", "The relaxed crystal is itself among the listed phases, one built by analogy with a form of RbCaAs.", "No moments survive from a start with parallel spins.", "The band gap is indirect, from M to Γ. The least direct gap lies at Γ."], "on_the_method": {"known_error": "On compounds with a large volume per atom in our tests, it missed measured formation enthalpies by 0.06 eV per atom and volumes by 1.7% on average. Its competing phases and elements may have used any of our builds. Put on one zero, their energies agreed within 0.13 meV per atom in nine of ten, but about one magnetic run in fifty ended in another state."}}, "run_times": {"relaxation_and_ground_state": ["r²SCAN+rVV10 single point (6 atoms, 36 k-points, spin-polarised): 9 s on 4 vCPUs (AMD EPYC).", "r²SCAN+rVV10 relaxation, 2 runs (6 atoms): 7 s (150 k-points, 2 steps) and 8 s (36 k-points, 6 steps) on 4 vCPUs (AMD EPYC).", "r²SCAN+rVV10 single point with band energies, 2 runs (6 atoms, 36 k-points): 4 s (bands at 6 k-points) and 9 s (bands at 46 k-points) on 4 vCPUs (AMD EPYC).", "Together these used 2.5 vCPU-minutes."]}}